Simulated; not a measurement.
{"formula": "LaTl", "space_group": "Pm-3m", "property": "phonon spectrum", "method": {"name": "harmonic phonons by finite displacements in r²SCAN", "program": "The DFT code for the forces and phonopy 4.13 for the interpolation, with our own scripts for the force constants and sums", "known_error": "In our tests on crystals that r²SCAN makes metals without moments, the entropy at 298 K was typically 2% from the measured one and at worst 13% too low (13 crystals), the highest optical frequency at Γ, without any longitudinal shift, typically 4% and at worst 14% (14), and the zone's boundary wasn't tested."}, "notes": ["The force constants are from frozen waves at 6 distinct wavevectors, on a superlattice that is at least 13 Å across.", "The electrons are smeared by 0.15 eV, which weakens any anomaly that comes from the Fermi surface.", "The sums over the modes are given whether or not the crystal survives to each temperature, and leave out anharmonicity, thermal expansion and the electrons' part.", "The k-points can move a metal's low modes far: in our tests a denser mesh raised one by half in one metal, and made a large imaginary one real in another.", "An instability that the Fermi surface causes between the calculated wavevectors could be missed, as could a weak one to a uniform strain.", "The Debye temperature is that of a Debye spectrum with the same mean frequency, and can lie far from the usual one, which rests on the sound waves.", "The dispersion's lines are in the reciprocal axes of the conventional cell, and run from Γ up to the wave that doubles the primitive cell. A point with * is interpolated, which is least sure for the lowest branches, and can make a real mode imaginary.", "The vibrations are calculated without spin–orbit coupling, which can shift them with such heavy atoms."], "structure": {"cell": {"a": 3.977}, "sites": [["La", "1a", 0, 0, 0], ["Tl", "1b", 0.5, 0.5, 0.5]], "relaxed_in": "r²SCAN", "starting_structure": "a measured one from the Crystallography Open Database"}, "values": {"has_imaginary_modes": false, "highest_frequency_cm-1": 129, "optical_frequencies_at_gamma_cm-1": [72, 72, 72], "frequencies_at_zone_boundary_cm-1": {"M": [27, 27, 43, 54, 129, 129], "X": [48, 48, 67, 67, 74, 105], "R": [75, 75, 75, 106, 106, 106]}, "dispersion_cm-1": {"(ζ, 0, 0)": {"ζ = 0": [0, 0, 0, 72, 72, 72], "ζ = 1/8*": [19, 19, 21, 71, 71, 79], "ζ = 1/4*": [35, 35, 44, 70, 70, 92], "ζ = 3/8*": [45, 45, 65, 68, 68, 102], "ζ = 1/2": [48, 48, 67, 67, 74, 105]}, "(ζ, ζ, 0)": {"ζ = 0": [0, 0, 0, 72, 72, 72], "ζ = 1/8*": [8, 26, 39, 71, 72, 84], "ζ = 1/4": [13, 41, 60, 64, 85, 106], "ζ = 3/8*": [22, 43, 48, 54, 116, 123], "ζ = 1/2": [27, 27, 43, 54, 129, 129]}, "(ζ, ζ, ζ)": {"ζ = 0": [0, 0, 0, 72, 72, 72], "ζ = 1/8*": [19, 19, 50, 66, 83, 83], "ζ = 1/4*": [34, 34, 43, 93, 100, 100], "ζ = 3/8*": [46, 58, 58, 107, 107, 112], "ζ = 1/2": [75, 75, 75, 106, 106, 106]}}, "density_of_states": {"bin_width_cm-1": 10, "percent_of_modes": [0, 2, 9, 11, 16, 12, 8, 7, 5, 6, 8, 10, 5]}, "mean_frequency_cm-1": 68, "mean_frequency_by_element_cm-1": {"La": 81, "Tl": 55}, "debye_temperature_of_the_mean_frequency_K": 130, "widest_gap_cm-1": 0, "zero_point_energy_meV_per_atom": 12.6, "vibrational_free_energy_meV_per_atom": {"50 K": 9, "100 K": -3, "200 K": -43, "298 K": -95, "600 K": -301, "1000 K": -634}, "vibrational_entropy_J_per_K_mol_atoms": {"50 K": 15.5, "100 K": 29.9, "200 K": 46.3, "298 K": 56.1, "600 K": 73.5, "1000 K": 86.2}, "isochoric_heat_capacity_J_per_K_mol_atoms": {"50 K": 18.1, "100 K": 22.8, "200 K": 24.4, "298 K": 24.7, "600 K": 24.9, "1000 K": 24.9}, "isochoric_specific_heat_at_298_K_J_per_g_K": 0.144, "mean_on_site_force_constant_N_per_m": {"La": 61, "Tl": 44}, "rms_displacement_along_one_axis_at_298_K_Å": {"La": 0.138, "Tl": 0.157}, "rms_displacement_along_one_axis_at_0_K_Å": {"La": 0.044, "Tl": 0.044}}, "ground_state": {"method": "r²SCAN", "program": "dft", "energy_above_hull_meV_per_atom": 0, "magnetic_order": "none"}, "notes_on_the_results": {"notes": ["The zone's boundary is listed only where a wave doubles the cell. The softest mode there has 73% of its kinetic energy on Tl and 27% on La. Tl moves furthest.", "The spectrum has no gap wider than 6 cm⁻¹."]}, "run_times": {"this_property": ["r²SCAN single point (2 atoms, 3,456 k-points): 9 s on 4 vCPUs (Intel Xeon).", "r²SCAN single point, 7 runs: from 25 s (2 atoms, 3,456 k-points) to 1.8 min (8 atoms, 864 k-points) on 16 vCPUs (Intel Xeon), summing to 6.0 min.", "phonopy, phonon spectrum and thermal properties from given force constants (2 atoms): 1 s on 4 vCPUs (AMD EPYC).", "phonopy, phonon density of states from given force constants (2 atoms): 1 s on 4 vCPUs (AMD EPYC).", "phonopy, phonon dispersion from given force constants (2 atoms): 1 s on 4 vCPUs (AMD EPYC).", "Together these used 98 vCPU-minutes."]}}